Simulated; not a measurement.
{"formula": "B2CS", "space_group": "I-42d", "property": "point defect", "of": {"defect": "S on C's site"}, "method": {"name": "HSE06 supercell at one k-point, with the atoms held where r²SCAN left them after a search in PBEsol, and corrected for its size", "program": "VASP 6.6.1, with our DFT code for the band gap and the permittivities, and pydefect 0.10.1 for the correction"}, "notes": ["Charges from +2 to 0 were calculated, in a supercell of 96 atoms whose images lie 9.7 Å apart. There, at one mean-value k-point, away from Γ, VASP relaxed seven defect structures with PBEsol, and then, with r²SCAN, the best at each charge that the defect held. A relaxation stops, often at its first step in the second functional, once it is predicted to gain under 4 meV more in the first or 8 meV in the second, and that gain is counted. One that runs out of steps may have up to 50 meV left. The size correction (after Kumagai and Oba) uses a static permittivity of 8.2 to 9.3 by axis.", "Only the nearest neighbours are listed, so longer bonds may be left out.", "The remaining notes are on the crystal's structure and ground state.", "The gap in r²SCAN is typically 20 to 30% too narrow, by our tests."], "caution": "Some of these results are doubtful; see the notes after them.", "values": {"host_band_gap_eV": 2.22, "stable_charges": null, "transition_levels": [{"charges": "+2/+1", "above_valence_band_eV": null, "below_conduction_band_eV": null}, {"charges": "+1/0", "above_valence_band_eV": null, "below_conduction_band_eV": null}]}, "structure": {"cell": {"a": 4.149, "c": 8.201}, "sites": [["B", "8d", 0.1853, 0.25, 0.125], ["C", "4a", 0, 0, 0], ["S", "4b", 0, 0, 0.5]], "relaxed_in": "r²SCAN", "starting_structure": "a calculated one from the Alexandria database"}, "ground_state": {"method": "r²SCAN", "program": "our DFT code", "energy_above_hull_meV_per_atom": 75, "magnetic_order": "none"}, "notes_on_the_results": {"notes": ["VASP then ran HSE06 on two of the defect's structures and on the perfect cell, with the atoms held. Those are the states that were stable in r²SCAN or might become so, and the hybrid hasn't tested any other charge. The valence-band top is the perfect cell's highest level, moved by r²SCAN's step from its k-point to the true top, and the gap of 2.2 eV is HSE06's by our DFT code.", "As the Fermi level rises through the gap, the defect's charge seems to go from +2 to +1, then 0. (+2/+1) isn't settled: at a charge of +1, no state was found that holds its electron, but with a calculated band mass of 0.39 free-electron masses that would be bound too tightly for a hydrogen-like model. (+1/0) isn't settled: at a charge of +1, no state was found that holds its electron, but with a calculated band mass of 0.39 free-electron masses that would be bound too tightly for a hydrogen-like model. It isn't known whether the defect can turn negative.", "Counting from the valence-band top, the study from r²SCAN's energies, in the same gap, has (+2/+1) not settled; (+1/0) not settled. Not all of that study's levels are settled.", "At a charge of +2, it has 4 B at 1.92 Å, where C had 4 B at 1.65 Å.", "In HSE06 some of the charge is in a band at a charge of +1, so that state is left out.", "These further numbers aren't settled. A state at a charge of +1 isn't counted, since some of the charge is in a band. If it is counted, then by HSE06's own states, at +2 and +1, (+2/+1) lies 0.55 eV below the conduction-band bottom. The energy of so spread an electron depends on the cell. At its one k-point, the perfect crystal's lowest empty level lies 0.34 eV above the conduction-band bottom, and the electron gains up to 0.15 eV by exchange with itself."], "on_the_method": {"known_error": "This sort of defect wasn't checked systematically, but donors' levels deeper than 0.1 eV were 0.3 eV from measured ones on average, and anion vacancies' 0.5 eV."}}, "run_times": {"this_property": ["Our DFT code, r²SCAN single point (8 atoms, 128 k-points): 4 s on 4 vCPUs (Intel Xeon).", "Our DFT code, HSE06 single point with band energies (8 atoms, 147 k-points, bands at 1 k-point): 2.6 min on 16 vCPUs (Intel Xeon).", "Our DFT code, r²SCAN single point with band energies (8 atoms, 245 k-points, bands at 4 k-points): 5 s on 4 vCPUs (Intel Xeon).", "Our DFT code, r²SCAN DFPT Γ-point phonons, permittivity and Born charges with their ground state (8 atoms, 200 k-points, 11×11×11 k-mesh for the density and further k-points of its own for the field's response): 18 s on 16 vCPUs (AMD EPYC).", "pydefect, finite-size charge corrections, 7 runs: 2 to 3 s each on 4 vCPUs, summing to 17 s.", "Its runs, timed or not, include those on the perfect crystal, and the semilocal search for the defect's structures."]}}